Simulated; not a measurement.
{"formula": "Ta(PO4)2", "space_group": "Pnma", "property": "effective masses", "method": {"name": "r²SCAN without spin–orbit coupling or phonons, as the bare bands' conductivity masses, averaged over each edge's carriers at 300 K", "program": "The DFT code and BoltzTraP2 26.3.1", "known_error": "We have no test on magnets or on bands as narrow as its holes', whose masses depend strongly on the functional, and whose real carriers often hop as small polarons."}, "notes": ["A carrier's mass is the harmonic mean over directions.", "The distance to the next band is the least at one k-point, among the states within 0.1 eV of the edge.", "A density-of-states mass is that of one band with both spins which would hold as many carriers.", "The moments are held in their order, which a real crystal may have lost at 300 K. Another order, even of nearly the same energy, can halve or double a heavy mass.", "Values are capped at 50 mₑ. A heavier mass is only rough, and the interpolation's noise can make it far too light.", "Coordinates of k are in the reciprocal axes of the conventional cell.", "The remaining notes are on the crystal's structure and ground state.", "Where the moments lie on non-metals, the gap in r²SCAN can be far narrower than a hybrid functional's.", "r²SCAN can choose the wrong magnetic order, or give one to a crystal that really has none."], "caution": "Some of these results are doubtful; see the notes after them.", "structure": {"cell": {"a": 15.151, "b": 5.256, "c": 7.567}, "sites": [["Ta", "4c", 0.1168, 0.25, 0.1563], ["P", "4c", 0.0111, 0.25, 0.7601], ["P", "4c", 0.3057, 0.25, 0.4041], ["O", "4c", 0.0324, 0.25, 0.9607], ["O", "4c", 0.0922, 0.25, 0.6484], ["O", "4c", 0.2114, 0.25, 0.3281], ["O", "4c", 0.3757, 0.25, 0.2569], ["O", "8d", 0.0501, 0.5168, 0.2711], ["O", "8d", 0.1841, 0.512, 1.0179]], "relaxed_in": "r²SCAN", "starting_structure": "a calculated one from the Alexandria database"}, "values": {"electron_mass_mₑ": 3.0, "electron_masses_by_direction_mₑ": {"along b": 1.0, "along c": "over 50", "along a": "over 50"}, "electron_density_of_states_mass_mₑ": 6.8, "effective_density_of_conduction_states_at_300_K_per_cm3": 4.5e+20, "conduction_bottom_at": "zone-boundary point k = (0, 0.5, 0)", "distance_to_the_next_conduction_band_of_its_spin_eV": 0.0, "distance_to_the_conduction_bottom_of_the_other_spin_eV": 3.49, "hole_mass_mₑ": 7.1, "hole_masses_by_direction_mₑ": {"along b": 3.7, "along c": 8.1, "along a": 29}, "hole_density_of_states_mass_mₑ": 5.5, "effective_density_of_valence_states_at_300_K_per_cm3": 3.2e+20, "valence_top_at": "zone-boundary point k = (0, 0.5, 0)", "distance_to_the_next_valence_band_of_its_spin_eV": 0.0, "distance_to_the_valence_top_of_the_other_spin_eV": 0.35}, "ground_state": {"method": "r²SCAN", "program": "dft", "energy_above_hull_meV_per_atom": 106, "magnetic_order": "ferromagnetic", "kind_of_order_is_decided_in_this_method": false}, "notes_on_the_results": {"notes": ["Electrons, whose edge lies at the zone-boundary point k = (0, 0.5, 0): 1.02 mₑ along b, 57 along c and 310 along a, with a harmonic mean of 2.99. Their density-of-states mass, that of one band with both spins which would hold as many carriers as all their valleys do, is 6.84 mₑ. Two bands of one spin meet at the edge, to within 5 meV. The other spin's edge lies about 3.49 eV higher.", "The gap of these bands, 0.43 eV, is well under HSE06's, 1.07, so their edges may be other states than the real ones, or have other shapes.", "The remaining notes are on the crystal's structure and ground state.", "The magnetic order is undecided, since the lowest states are too close to rank with confidence."]}, "run_times": {"this_property": ["r²SCAN single point with band energies, 9 runs (44 atoms, 64 k-points, spin-polarised): from 14 s (bands at 2 k-points) to 3.4 min (bands at 155 k-points) on 16 vCPUs, summing to 13 min.", "BoltzTraP2, band interpolation and Boltzmann transport (44 atoms, 18 bands, 505 irreducible k-points): 11 s on 4 vCPUs (AMD EPYC).", "Together these used 3.4 vCPU-hours."]}}